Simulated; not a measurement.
{"formula": "AgAlSiSe4", "space_group": "I-4", "property": "refractive index and optical absorption", "method": {"name": "r²SCAN+rVV10 by independent particles, moved to HSE06's gap, without excitons, local fields, phonons or spin–orbit coupling", "program": "dft", "known_error": "In our tests on 54 crystals with direct gaps over 1.2 eV, it missed the refractive index measured below the gap by 3% on average, while Abbe numbers were about a quarter too high, and absorption near the edge was often only half the measured."}, "notes": ["The onsets share the error of HSE06's gap. In our tests on 80 compounds of Cu or Ag, HSE06 missed the measured gap by 0.35 eV on average, and was usually too narrow.", "The remaining notes are on the crystal's structure and ground state.", "r²SCAN+rVV10 puts Cu's and Ag's filled d levels too high, so such a compound's gap is typically 0.6 to 1.1 eV too narrow, and can close."], "values": {"refractive_index_at_long_wavelengths": 2.45, "electronic_permittivity": 6.01, "refractive_index_at_589_nm": 2.59, "refractive_index_at_589_nm_by_polarisation": {"across c": 2.61, "along c": 2.56}, "birefringence_at_long_wavelengths": 0.058, "birefringence_at_589_nm": 0.057, "abbe_number": 13, "onset_of_direct_absorption_at_1_per_μm_eV": 3.44, "onset_above_band_gap_eV": 0.28, "onset_of_direct_absorption_at_10_per_μm_eV": 3.72, "direct_absorption_at_589_nm_per_μm": 0, "efficiency_of_an_ideal_solar_cell_0.5_μm_thick_by_direct_absorption_percent": 1.4}, "structure": {"cell": {"a": 5.92, "c": 9.968}, "sites": [["Ag", "2a", 0, 0, 0], ["Al", "2b", 0, 0, 0.5], ["Si", "2c", 0, 0.5, 0.25], ["Se", "8g", 0.2218, 0.2445, 0.3605]], "relaxed_in": "r²SCAN+rVV10", "starting_structure": "a calculated one, made by putting other elements into a structure from the Materials Project or the Crystallography Open Database and relaxing it with the learned potential PET-OMat"}, "ground_state": {"method": "r²SCAN+rVV10", "program": "dft", "energy_above_hull_meV_per_atom": 6, "magnetic_order": "none"}, "notes_on_the_results": {"notes": ["Every transition is moved up by 0.56 eV, which makes the least direct gap 3.42 eV, as in HSE06. The band gap in HSE06 is 3.15 eV, and without phonons nothing is absorbed between the two.", "The transition across r²SCAN+rVV10's least direct gap, at Γ, is allowed: its Kane energy 2|p|²/m is 6.90 eV, as a mean over polarisations (10 across c and 0.00 along c). That is summed over the 2 transitions within about 0.03 eV of the lowest. Another strong transition lies only 0.06 eV higher, and isn't counted.", "The polarisations' onsets lie close together: their spread, from where one reaches 1 per μm to where all do, is 0.03 eV.", "Up to 10 eV, the mean ε₂, smoothed by 0.1 eV, has peaks of 9.9 at 5.9 eV and 8.2 at 7.4 eV.", "Sunlight (AM1.5G) offers 1.2 mA/cm² above the band gap of 3.15 eV, of which a film 500 nm thick on a mirror, with no reflection at its front, absorbs 0.5 by direct transitions. With only the radiative loss of a perfect absorber with that gap, a film's efficiency would be 1.4%."]}, "run_times": {"this_property": ["HSE06 single point with band energies (7 atoms, 4×4×4 k-mesh, bands at 4 k-points): 16 s on 16 vCPUs (AMD EPYC 9R45).", "r²SCAN+rVV10 single point with independent-particle optics (7 atoms, 5×5×5 k-mesh, 78 bands, k·p interpolation between the k-points): 36 s on 4 vCPUs (AMD EPYC).", "r²SCAN+rVV10 single point with independent-particle optics (7 atoms, 5×5×5 k-mesh, 1 k-point for the optics, 15 empty bands): 30 s on 4 vCPUs (AMD EPYC).", "Together these used 8.7 vCPU-minutes."]}}